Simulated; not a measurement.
{"fragment": "SiH4", "formula": "SiH4", "covered_by": "Cl*, 14 in the cell, or 9.1 a nm²", "face": "NbSi₂(10-12)", "about": "Part of a network of reactions for the thermal atomic layer deposition of NbSi2 on itself. The slab was cut from the crystal at rev-vdW-DF2's lattice (a = 4.810, c = 6.607 Å), and is 7.6 Å thick, with its lowest 52% of atoms held and Si outermost. In rev-vdW-DF2 it had the lowest surface energy, by only 1 to 3%, of 24 endings of 6 low-index faces that aren't polar, each in its smallest cell, at chemical potentials midway between those of the film's equilibria with its two neighbouring solids. In rev-vdW-DF2's tests of this slab with Cl, CO and an adatom, a finer k-mesh than the energies' moved an energy of adsorption by up to 0.006 eV (0.5%), a wider cell (where the site was the same) by 0.01 eV (1.0%), and more held layers by 0.03 eV (2.5%), where the percentages are of those energies' mean size.", "method": "Plane-wave PAW DFT in our DFT code. rev-vdW-DF2 made the structures and vibrations, from starts that learned potentials proposed, and r²SCAN+rVV10, optB88-vdW and RPBE are single points on those structures. optB88-vdW is close kin to rev-vdW-DF2, so their agreement shows little. RPBE has no dispersion, so it binds large fragments too weakly, to the slab and to each other. A star marks what is adsorbed. Energies are electronic, with no zero-point energy unless they say so. PET-MAD ran with D3 dispersion. The slab is Nb27Si60, with its lowest 45 atoms held, in a cell of 1.53 nm² by 25 Å, with a dipole correction. Its k-mesh is 2×2 shifted for structures and 3×3 shifted for energies, which are extrapolated from a Gaussian smearing of 0.2 eV. Each energy had a search for lower electronic states. rev-vdW-DF2's also tested for a magnet, and the other methods have spin only where it found one. In a bond or a structure the slab's atoms are marked (s) and the layer's (l), and z is from the slab's highest atom under the layer alone. Atoms count as bonded within 1.22 times the sum of their covalent radii plus 0.1 Å, and hollows of different stacking aren't told apart. Wavenumbers are with the slab held still, so by the reduced mass the stretch of a bond to one of its atoms is too low, by up to about half where that atom is much the lighter. The layer is held still too, so the stretch of a heavy atom's bond to one of its light atoms can be several times too low. The layer's copies are spectators, and whatever the equation names is added to them. Every structure has that same count, which stay whole on the slab but are arranged anew, and its energy is taken against the layer alone, as its own search arranged it, which needn't be the lowest way. What is added can squeeze the spectators into the rest of a small cell, which can cost more than on a wide face at this coverage. Only a metal atom that is added, bare or in a complex, may bond to spectators, and not if one of its ligands is their like. Any other bond to one counts as another species, and so as another step. Whether such a layer would form, or last at a process's temperature, isn't tested here.", "the_layer_alone_in_rev-vdW-DF2": {"copies_by_their_bonds": {"Cl to 1 Nb and 1 Si": 9, "Cl to 1 Si": 4, "Cl to 2 Nb": 1}, "it_rebuilds_the_face": "It moves atoms of the slab by up to about 1.6 Å."}, "known_errors": ["Against 9 binding energies of H, O and small molecules on Ru, Rh and Ir, derived from measurements, the mean absolute error was 0.33 eV (29% of the mean size) in rev-vdW-DF2, 0.49 (43%) in r²SCAN+rVV10, 0.33 (29%) in optB88-vdW and 0.29 (25%) in RPBE. In rev-vdW-DF2, all of them were too strong. RPBE's error is mostly that of NH₃ and two alkanes, which it binds too weakly or not at all. In rev-vdW-DF2, 7 differences between them of over 0.2 eV (0.61 on average) were 25% off, and 100% had the right sign. So rev-vdW-DF2 missed our pass mark (0.2 eV and 25%, with differences under 50% off and 85% right in sign). Trends between faces are barely tested. No measured case had a halogen, a precursor or a large ligand, or was on Mo or a compound.", "That check is of clean faces. Among spectators only two values were checked, water's binding among O on Ru and CO's barrier to burning among O on Rh (with 0.44 of a layer, against the measured 0.5), and the mean absolute error was 0.18 eV (20% of the mean size) in rev-vdW-DF2, 0.33 (37%) in r²SCAN+rVV10, 0.18 (21%) in optB88-vdW and 0.27 (30%) in RPBE. These are too few for a pass.", "A lower arrangement may exist. A fragment that is no step's reactant has seldom had such a start.", "Of 161 random states and tops on covered faces, a search twice as long from another seed found one lower by over 0.1 eV for 29 (18%), by 1.12 eV at most, and only a higher one for 25. It found one for 1 of the 2 that had none.", "In 14 random cases with no spin in the narrower cells, VASP's r²SCAN+rVV10 gave the saddles' heights over their two ends within 0.008 eV of this program's on average (1.0% of their mean size), and 0.04 eV at worst."], "search": "The learned potential PET-MAD relaxed 112 starts, and then 80 changes to the lowest. The starts brought the free molecule down onto the layer or into a hole in it, or took its poses from the clean face, so a lower form may lie behind a barrier. Some were set aside, as it broke up (2 starts); a spectator rose out of contact with the slab (2 starts); it bonded to a spectator (1 start). Another learned potential relaxed the lowest again. DFT relaxed 6 of the proposed structures.", "reaction": "SiH4(g) → SiH4*", "its_energy_eV": {"covered": {"rev-vdW-DF2": -0.26, "r²SCAN+rVV10": -0.25, "optB88-vdW": -0.34, "RPBE": 0.16, "range": "0.50 eV, 198% of their mean size (0.09 eV without RPBE)", "signs": "differ, but only by RPBE's"}, "clean": {"rev-vdW-DF2": -0.85, "r²SCAN+rVV10": -0.91, "optB88-vdW": -0.69, "RPBE": -0.22}}, "rise_from_the_clean_face_eV": {"rev-vdW-DF2": 0.59, "r²SCAN+rVV10": 0.66, "optB88-vdW": 0.34, "RPBE": 0.38, "range": "0.32 eV, 65% of their mean size (0.32 eV without RPBE)", "signs": "agree"}, "in_rev-vdW-DF2": {"bonded": "it lies clear of the slab", "bonded_on_the_clean_face": "Si to 2 Nb and 1 Si; H to 1 Nb (×2)", "bonds_to_the_slab_Å": "none, and the nearest contact is 3.29 Å", "own_bonds_Å": {"Si1–H2": 1.49, "Si1–H3": 1.49, "Si1–H4": 1.49, "Si1–H5": 1.49}, "bader_charge_e": 0.01, "bader_charges_e": {"Si1": 2.62, "H2": -0.65, "H3": -0.65, "H4": -0.66, "H5": -0.66}, "work_function_eV": {"the_layer_alone": 5.21, "with_it": 5.18}, "wavenumbers_cm-1": "42 55 66 107 133 191 882 884 886 945 948 2167 2169 2178 2186", "to_the_nearest_spectators_Å": ["H4–Cl(l) 3.03", "H3–Cl(l) 3.34", "H4–Cl(l) 3.36"], "structure_Å": "Si1 0.00 0.00 3.22; H2 -0.45 -1.05 4.18; H3 -1.03 1.07 3.11; H4 0.22 -0.62 1.88; H5 1.29 0.60 3.69; Cl(l) -0.56 -3.19 0.49; Cl(l) -3.00 1.94 0.55; Cl(l) 2.66 -2.44 0.47"}, "notes": ["SiH4* is bound differently on the clean face (Si to 2 Nb and 1 Si; H to 1 Nb (×2)), so the two faces' values are of unlike states."], "doubts": ["Some of these results are doubtful; see the notes after them."], "notes_on_the_results": {"doubts": ["SiH4*, with the layer, moves an atom of the slab by about 1.56 Å, so it doesn't simply lie on the face as that was cut.", "In rev-vdW-DF2 1 of 6 starts of SiH4* didn't stay as they were. The lowest of those became SiH3* + H*, 0.27 eV above the given state, which may be short-lived.", "In rev-vdW-DF2 1 of 2 starts of SiH4* on the clean face didn't stay as they were. The lowest of those became SiH3* + H*, 0.02 eV below the given state, which may be short-lived."]}, "run_times": ["a search for a fragment's layers with the learned potential PET-MAD (107 atoms): 3,596 s on 16 vCPUs (AMD EPYC).", "anneals by molecular dynamics, and relaxations with a learned potential, and not DFT (101 atoms): 86 s on one shared H100.", "relaxations with a learned potential, and not DFT, 2 runs (101 to 106 atoms): 1 to 2 s each on one shared H100.", "rev-vdW-DF2 relaxation of a slab in our DFT code, 11 runs (101 to 106 atoms): 74 to 305 s each on 16 vCPUs (AMD EPYC, Intel Xeon).", "rev-vdW-DF2 single point on a slab in our DFT code, with a search for lower electronic states, 6 runs (101 to 106 atoms): 35 to 486 s each on 16 vCPUs (AMD EPYC, Intel Xeon).", "a search for a fragment's poses with the learned potential PET-MAD (92 atoms): 183 s on 16 vCPUs (AMD EPYC).", "a search for a fragment's poses among spectators with the learned potential PET-MAD (106 atoms): 1,229 s on 16 vCPUs (AMD EPYC).", "r²SCAN+rVV10 single point on a slab in our DFT code, with a search for lower electronic states, 4 runs (101 to 106 atoms): 126 to 424 s each on 16 vCPUs (AMD EPYC, Intel Xeon).", "optB88-vdW single point on a slab in our DFT code, with a search for lower electronic states, 4 runs (101 to 106 atoms): 52 to 169 s each on 16 vCPUs (AMD EPYC, Intel Xeon).", "RPBE single point on a slab in our DFT code, with a search for lower electronic states, 4 runs (101 to 106 atoms): 27 to 101 s each on 16 vCPUs (AMD EPYC, Intel Xeon).", "rev-vdW-DF2 force constants of an adsorbate by finite differences in our DFT code (106 atoms): 659 s on 16 vCPUs (Intel Xeon).", "rev-vdW-DF2 relaxation with a molecule's height held in our DFT code, with the learned potential PET-MAD choosing the steps, 2 runs (106 atoms): 77 to 208 s each on 16 vCPUs (AMD EPYC, Intel Xeon)."]}